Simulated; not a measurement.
{"formula": "Ge3(PO4)F3", "space_group": "P1", "property": "large polarons", "method": {"name": "r²SCAN, by Fröhlich's model and Feynman's solution of it, from the band masses, the Born charges and the vibrations at Γ", "program": "dft", "known_error": "In our tests on six simple semiconductors and halides, the electrons' coupling lay within 20% of the value that follows from measurements in five (listed by Devreese, arXiv:cond-mat/0004497) and was half of it in CuCl (whose measured phonon we took from memory), and holes, edges of d or f bands and compounds of Pb, Bi or Po weren't tested."}, "notes": ["Masses are in electron masses, at the polar phonons' energy from each band edge, and α is the Fröhlich coupling. The model leaves out short-range forces, which can trap a carrier whatever its α.", "Here k is in the reciprocal vectors of the cell that is given.", "The remaining notes are on the crystal's structure and ground state.", "The gap in r²SCAN is typically 20 to 30% too narrow, by our tests."], "structure": {"cell": {"a": 4.625, "b": 6.728, "c": 6.973, "alpha": 113.21, "beta": 104.53, "gamma": 102.87}, "sites": [["Ge", "1a", 0, 0, 0], ["Ge", "1a", 0.0281, 0.4015, 0.6592], ["Ge", "1a", 0.7539, 0.6857, 0.3051], ["P", "1a", 0.4536, -0.0039, 0.6116], ["O", "1a", 0.0987, 0.9638, 0.5747], ["O", "1a", 0.4508, 0.788, 0.4095], ["O", "1a", 0.6089, 0.9953, 0.8337], ["O", "1a", 0.6142, 0.2257, 0.62], ["F", "1a", 0.2047, 0.4433, 0.9397], ["F", "1a", 0.76, 0.8808, 0.1537], ["F", "1a", 0.8916, 0.6817, 0.7885]], "relaxed_in": "r²SCAN", "starting_structure": "a calculated one from the Alexandria database"}, "values": {"electron_frohlich_coupling": 5.37, "electron_polaron_binding_meV": 281, "electron_polaron_mass_m_e": null, "hole_frohlich_coupling": 6.2, "hole_polaron_binding_meV": null, "hole_polaron_mass_m_e": null, "mean_longitudinal_polar_phonon_meV": 48}, "ground_state": {"method": "r²SCAN", "program": "dft", "energy_above_hull_meV_per_atom": 16, "magnetic_order": "none"}, "notes_on_the_results": {"notes": ["ε∞ is 2.92 and ε₀ is 8.71, and 1/ε∞ − 1/ε₀, as a mean over directions, is 0.227. The longitudinal polar modes that screen most lie between 14 and 136 meV. One mean stands for them only roughly.", "Electrons, at the zone-boundary point k = (0, 0.5, 0): the conductivity mass is 1.4, and α uses ⟨√m⟩² = 1.7. Summed over the polar modes, α is 5.37, and with a mean phonon of 48 meV the length √(ħ/2mω) is 6.8 Å. The polaron is bound by 281 meV, and its mass is 20. With the band's anisotropy, the coupling is taken to add to the polaron's mass as α = 6.99 would in a round band. By direction and band, the masses run from about 0.74 to 6.8 or more, so one mass stands for them only roughly. The polaron's mass counts as no value, since at so strong a coupling it rises steeply with any error in α, and the carrier may trap itself. Another valley at the zone-boundary point k = (0, 0.5, −0.5), 0.09 eV further from the gap, is left out.", "Holes, at Γ: the conductivity mass is 2.2, and α uses ⟨√m⟩² = 2.3. Summed over the polar modes, α is 6.20, and with a mean phonon of 48 meV the length √(ħ/2mω) is 5.9 Å. The polaron is bound by 334 meV, and its mass is 23. The polaron's binding and mass count as no value, since so strongly coupled a carrier may well trap itself and hop, which a large polaron's model doesn't describe. Another valley at a point near k = (0.49, −0.39, 0.36), 0.12 eV further from the gap, is left out."]}, "run_times": {"this_property": ["r²SCAN DFPT Γ-point phonons, permittivity and Born charges with their ground state (11 atoms, 60 k-points, further k-points of its own for the field's response): 37 s on 16 vCPUs (AMD EPYC).", "r²SCAN single point with band energies, 2 runs (11 atoms, 60 k-points, bands at 189 k-points): 9 to 11 s each on 16 vCPUs (AMD EPYC).", "r²SCAN single point with band energies, 6 runs (11 atoms, 60 k-points): from 10 s (bands at 7 k-points) to 15 s (bands at 30 k-points) on 4 vCPUs (AMD EPYC), summing to 75 s.", "Together these used 20 vCPU-minutes."]}}